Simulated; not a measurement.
{"formula": "Cu4SnP10", "space_group": "R3m", "property": "point defect", "of": {"defect": "Se on P's site", "site": ["P", "9b", 0.1631, 0.8369, 0.832]}, "method": {"name": "DD-RSH-CAM supercell at one k-point, with the atoms held where r²SCAN left them after a search in PBEsol, and corrected for its size", "program": "VASP 6.6.1, with our DFT code for the band gap and the permittivities, and pydefect 0.10.1 for the correction", "known_error": "Seventeen donors' levels were 0.19 eV from measured ones on average, but the six deeper than 0.1 eV were 0.4 off and the worst 1.7."}, "notes": ["VASP then ran DD-RSH-CAM on two of the defect's structures and on the perfect cell, with the atoms held. Those are the states that were stable in r²SCAN or might become so, and the hybrid hasn't tested any other charge. The valence-band top is the perfect cell's highest level, moved by r²SCAN's step from its k-point to the true top, and the gap of 1.0 eV is DD-RSH-CAM's by our DFT code. These values leave out spin–orbit coupling, which hardly changes the ground state's gap. DD-RSH-CAM's share of exact exchange falls from 100% at short range to 7% at long range, which is the inverse of the crystal's electronic permittivity, and is half way between at 0.4 Å. In our tests DD-RSH-CAM gives Cu₂O its measured gap, but makes those of CuCl, CuBr and CuI 0.5 to 0.8 eV too wide.", "Only the nearest neighbours are listed, so longer bonds may be left out.", "A shallow level's depth isn't the hybrid's own, since the model takes its mass and permittivity from the study in r²SCAN."], "caution": "Some of these results are doubtful; see the notes after them.", "values": {"host_band_gap_eV": 0.98, "stable_charges": [1, 0], "transition_levels": [{"charges": "+1/0", "above_valence_band_eV": 0.97, "below_conduction_band_eV": 0.01, "kind": "shallow donor"}]}, "structure": {"cell": {"a": 7.276, "c": 17.762}, "sites": [["Cu", "3a", 0, 0, 0], ["Cu", "9b", 0.1632, 0.8368, 0.2067], ["Sn", "3a", 0, 0, 0.4279], ["P", "3a", 0, 0, 0.873], ["P", "9b", 0.1631, 0.8369, 0.832], ["P", "9b", 0.1647, 0.8353, 0.7092], ["P", "9b", 0.1713, 0.8287, 0.3326]], "relaxed_in": "r²SCAN", "starting_structure": "a calculated one from the Materials Project"}, "ground_state": {"method": "r²SCAN", "program": "our DFT code", "energy_above_hull_meV_per_atom": 0, "magnetic_order": "none"}, "notes_on_the_results": {"notes": ["Charges from +1 to −1 were calculated, in a supercell of 60 atoms whose images lie 10.3 Å apart. There, at one mean-value k-point, away from Γ, VASP relaxed 13 defect structures with PBEsol, and then, with r²SCAN, the best at each charge that the defect held. A relaxation stops, often at its first step in the second functional, once it is predicted to gain under 4 meV more in the first or 8 meV in the second, and that gain is counted. One that runs out of steps may have up to 50 meV left. The size correction (after Kumagai and Oba) uses a static permittivity of 15.1 to 16.4 by axis. Of three sites it is on the one that is lowest at a charge of +1, by 0.03 and 0.52 eV in PBEsol. Its other charges were started only there, and on another site its levels may differ. Of the four sites that P has, only three were calculated.", "As the Fermi level rises through the gap, the defect's charge goes from +1 to 0. (+1/0) is shallow: no deeper state of its electron was found, and a hydrogen-like model with a calculated band mass of 0.22 free-electron masses binds it by roughly 0.012 eV. No negative state was found to be stable in the gap.", "Counting from the valence-band top, the study from r²SCAN's energies, in HSE06's gap of 1.0 eV, has (+1/0) shallow, about 0.012 eV from the conduction-band bottom by a hydrogen-like model.", "At a charge of +1, it has 2 P at 2.32 Å and 2 Cu at 2.41 Å, where P had 2 P at 2.18 Å and 2 Cu at 2.23 Å.", "In DD-RSH-CAM some of the charge is in a band at a charge of 0, so that state is left out.", "These further numbers aren't settled. A state at a charge of 0 isn't counted, since some of the charge is in a band. If it is counted, then by DD-RSH-CAM's own states, at +1 and 0, (+1/0) lies 0.30 eV inside the conduction band. The energy of so spread an electron depends on the cell. At its one k-point, the perfect crystal's lowest empty level lies 0.61 eV above the conduction-band bottom, and the electron gains up to 0.13 eV by exchange with itself.", "The remaining notes are on the crystal's structure and ground state.", "At its size, the gap in r²SCAN is typically 20 to 40% too narrow, by our tests, and can be under half the real one."]}, "run_times": {"this_property": ["Our DFT code, r²SCAN DFPT permittivity and Born charges with their ground state (15 atoms, 108 k-points, 6×6×6 k-mesh for the density and further k-points of its own for the field's response): 98 s on 16 vCPUs (AMD EPYC).", "Our DFT code, RPA@r²SCAN dielectric matrix at one q-point with its ground state (15 atoms, 4 k-points, 1,132 empty bands, 150 eV screening cutoff): 30 s on 16 vCPUs (AMD EPYC).", "Our DFT code, DD-RSH-CAM single point (15 atoms, 4×4×4 k-mesh): 72 s on 16 vCPUs (AMD EPYC).", "Our DFT code, DD-RSH-CAM's screened stand-in single point with band energies (15 atoms, 4×4×4 k-mesh, bands at 2 k-points): 1.9 min on 16 vCPUs (AMD EPYC).", "Our DFT code, r²SCAN single point (15 atoms, 50 k-points): 9 s on 4 vCPUs (Intel Xeon Platinum 8488C).", "Our DFT code, HSE06 single point with band energies (15 atoms, 4×4×4 k-mesh, bands at 2 k-points): 75 s on 16 vCPUs (AMD EPYC).", "Our DFT code, r²SCAN single point with band energies (15 atoms, 4×4×4 k-mesh, bands at 4 k-points): 8 s on 4 vCPUs (AMD EPYC).", "Our DFT code, r²SCAN DFPT Γ-point phonons, permittivity and Born charges with their ground state (15 atoms, 108 k-points, 6×6×6 k-mesh for the density and further k-points of its own for the field's response): 2.6 min on 16 vCPUs (AMD EPYC).", "pydefect, finite-size charge corrections, 14 runs: 2 to 3 s each on 4 vCPUs (AMD EPYC), summing to 35 s.", "Its runs, timed or not, include those on the perfect crystal, and the semilocal search for the defect's structures."]}}